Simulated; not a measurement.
{"formula": "SrLa3Cu4O10", "space_group": "Pm", "property": "band gap", "method": {"name": "HSE06, without phonons or spin–orbit coupling", "program": "dft", "known_error": "In our tests HSE06 left no gap in two magnets that are measured to have one of about 1 eV or more."}, "notes": ["The calculation keeps the crystal's symmetry, so it could miss a gap that needs orbitals or charges to order, or atoms to pair.", "The remaining notes are on the crystal's structure and ground state.", "Without a U, r²SCAN can turn an insulating oxide or halide with moments into a metal.", "r²SCAN can give a metal moments that are too large, or that the real one lacks, and can choose the wrong order."], "caution": "Some of these results are doubtful; see the notes after them.", "structure": {"cell": {"a": 5.459, "b": 3.858, "c": 10.554, "beta": 90.13}, "sites": [["Sr", "1a", 0.0058, 0, 0.0006], ["La", "1a", 0.111, 0, 0.4984], ["La", "1a", 0.4985, 0, 0.7818], ["La", "1a", 0.6085, 0, 0.2734], ["Cu", "1b", 0.0188, 0.5, 0.7465], ["Cu", "1b", 0.0894, 0.5, 0.2459], ["Cu", "1b", 0.5201, 0.5, 0.028], ["Cu", "1b", 0.5927, 0.5, 0.5324], ["O", "1a", 0.0169, 0, 0.7376], ["O", "1a", 0.0873, 0, 0.2491], ["O", "1a", 0.5141, 0, 0.0343], ["O", "1a", 0.5866, 0, 0.535], ["O", "1b", 0.2649, 0.5, 0.9116], ["O", "1b", 0.2996, 0.5, 0.6372], ["O", "1b", 0.3665, 0.5, 0.3537], ["O", "1b", 0.7466, 0.5, 0.8499], ["O", "1b", 0.787, 0.5, 0.1458], ["O", "1b", 0.8684, 0.5, 0.4267]], "relaxed_in": "r²SCAN", "starting_structure": "a calculated one from the Materials Project"}, "values": {"band_gap_eV": 0.0, "sizes_of_the_largest_moments_within_atomic_spheres_μB": {"Cu": 0.63}}, "ground_state": {"method": "r²SCAN", "program": "dft", "energy_above_hull_meV_per_atom": 6, "band_gap_eV": 0.0, "magnetic_order": "antiferromagnetic"}, "notes_on_the_results": {"notes": ["HSE06's run for the gap ends with other moments than the ground state's: the moment on one Cu goes from 0.11 to 0.55 μB."]}, "run_times": {"this_property": ["HSE06 single point with band energies, 2 runs (36 atoms, 36 k-points, bands at 5 k-points, spin-polarised): 21 to 22 min each on 32 vCPUs (AMD EPYC).", "PBEsol+U single point, 2 runs (36 atoms, 9 k-points, spin-polarised): 37 to 99 s each on 4 vCPUs (AMD EPYC).", "PBEsol+U search for the lowest filling of the orbitals (36 atoms, 9 k-points, spin-polarised, light settings): 4.7 min on 4 vCPUs (AMD EPYC).", "Together these used 23 vCPU-hours."]}}